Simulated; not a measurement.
{"formula": "BaIBr", "space_group": "Pnma", "property": "lattice thermal conductivity", "of": {"temperature_K": 600}, "method": {"name": "the phonons' Boltzmann equation with three-phonon, four-phonon and isotope scattering, and wave-like tunnelling between branches, on forces from r²SCAN+rVV10", "program": "The DFT code, phono3py 4.13 and FourPhonon 1.3, with our own scripts for the force constants", "known_error": "In our tests near 300 K, some in PBEsol, crystals that were too anharmonic for this method or had imaginary modes came out at 0.3 to 4 times the measured value."}, "notes": ["I and Br are ordered here on sites with like surroundings, over which a real sample may mix them at random. The conductivity is the ordered model's. Scattering by disorder is left out, so the disordered alloy's may be several times lower, above all where it mixes unlike masses.", "Wavevectors q are in the reciprocal axes of the conventional cell.", "The values leave out spin–orbit coupling.", "The remaining notes are on the crystal's structure and ground state.", "The gap of a halide in r²SCAN+rVV10 is typically 25 to 35% too narrow, by our tests.", "With spin–orbit coupling a gap in r²SCAN+rVV10 is usually too narrow, so it needn't be nearer the real one than the gap without."], "caution": "Some of these results are doubtful; see the notes after them.", "values": {"conductivity_W_per_m_K": null}, "structure": {"cell": {"a": 8.691, "b": 5.059, "c": 10.067}, "sites": [["Ba", "4c", 0.2298, 0.25, 0.1252], ["I", "4c", 0.4716, 0.25, 0.8303], ["Br", "4c", 0.3561, 0.25, 0.4341]], "relaxed_in": "r²SCAN+rVV10", "starting_structure": "a calculated one from the Materials Project"}, "ground_state": {"method": "r²SCAN+rVV10", "program": "dft", "energy_above_hull_meV_per_atom": 0, "magnetic_order": "none"}, "notes_on_the_results": {"notes": ["The conductivity isn't settled, since in displacements as large as thermal motion's at 600 K the cubic forces are 30.6% of the harmonic ones, and we trust force constants of the lattice at rest only up to 30%. Its phonons' widths are on average 5.9% of their frequencies. The fitted force constants give no imaginary phonon.", "The solution itself came to 0.59 W/(m K), as a mean over directions. That and the figures below may be far off, and count as no values. In our tests, crystals that were too anharmonic mostly came out at 0.4 to 0.9 times their measured conductivities, but CuI at 4 times. The force constants were fitted to the forces in 118 randomly displaced supercells, with Born charges found by perturbation theory with r²SCAN.", "By direction, the solution came to 0.59 W/(m K) along a, 0.55 along b and 0.63 along c.", "The heat capacity is 1.12 MJ/(m³ K). In displacements as large as classical thermal motion's, the cubic forces are 31% of the harmonic ones. The strongest bonds set that figure, which says little of a loosely held atom. Over all the modes, most of which carry little heat, the phonons' widths are on average 5.9% of their frequencies, and would be 3.6% without four-phonon scattering. Four-phonon collisions make 19% of the scattering of those that carry the heat.", "Half of the heat is carried by phonons below 36 cm⁻¹, and nine tenths below 79, in a spectrum that reaches 153. Half is carried by free paths of over 4.9 nm, in modes that hold 2.8% of the heat capacity. Half is carried by phonons that are faster than 1.5 km/s, and half by those that live longer than 3.0 ps. These medians follow whichever modes still carry the heat, so more scattering can raise them.", "By frequency, 19% of the heat is carried below 20 cm⁻¹, and from there, in steps of 10 cm⁻¹, the shares are 20, 19, 16, 10, 4, 3, 3 and 3%, with 4% above 100. By branch, counted from the lowest at each wavevector, the first 6 carry 21, 16, 24, 6, 6 and 3%, and the other 30 together 23%.", "These are the 8 modes with the largest shares of the heat on this mesh of 637 wavevectors, each with its number of equivalent wavevectors, its frequency, speed and lifetime, and their joint share: branch 3 at q = (1/7, 1/13, 1/7), ×8, 28 cm⁻¹, 3.0 km/s, 5.7 ps, 1.9%; branch 3 at q = (0, 0, 1/7), ×2, 15 cm⁻¹, 3.1 km/s, 18 ps, 1.8%; branch 3 at q = (1/7, 0, 1/7), ×4, 22 cm⁻¹, 3.0 km/s, 9.2 ps, 1.7%; branch 3 at q = (0, 1/13, 1/7), ×4, 22 cm⁻¹, 3.1 km/s, 8.4 ps, 1.6%; branch 3 at q = (1/7, 0, 0), ×2, 16 cm⁻¹, 2.9 km/s, 14 ps, 1.6%; branch 3 at q = (0, 1/13, 0), ×2, 15 cm⁻¹, 2.8 km/s, 16 ps, 1.6%; branch 3 at q = (1/7, 1/13, 0), ×4, 23 cm⁻¹, 3.0 km/s, 6.9 ps, 1.4%; branch 1 at q = (1/7, 1/13, 1/7), ×8, 13 cm⁻¹, 1.6 km/s, 12 ps, 1.1%. The modes nearest Γ also stand for the longer waves that the mesh misses, so their shares, and those of the lowest frequencies, depend on the mesh. The four-phonon rates are sampled at random, so the lifetime and share of a mode that is scattered mostly that way can be far off.", "It would be 22% higher without four-phonon scattering, the same with one isotope of each element, and the same by relaxation times, which treat every collision as resisting the flow. Tunnelling between modes gives 24% of it, or 0.14 W/(m K), which is left out of the shares of the heat above. Our own correction for the longest sound waves, which phono3py's mesh samples poorly, gives 6% of the conductivity. In grains of 100 nm, whose walls scatter every phonon, it is 0.55 W/(m K), or 93% as much. That includes 0.14 W/(m K) of tunnelling, which was calculated again with the walls' scattering added to the modes' widths. Of the heat in those grains, tunnelling aside, half is carried below 38 cm⁻¹ and nine tenths below 82, and the lowest three branches carry 58%. With tunnelling, the conductivity within such a grain is 0.55 W/(m K) along a, 0.52 along b and 0.59 along c. Tunnelling isn't calculated again for the mean values without four-phonon scattering and with one isotope of each element, but is held at 0.14 W/(m K).", "By the fitted force constants, the lowest optical mode at Γ is 48 cm⁻¹, moving the atoms mostly along c, with 72% of its kinetic energy on Ba, 17% on I and 11% on Br; and the lowest mode of the waves that double the cell, at q = (0, 0, 1/2), is 28 cm⁻¹, moving the atoms mostly along a, with 41% of its kinetic energy on Ba, 37% on I and 22% on Br. Under 40 cm⁻¹ the fit can be off by tens of cm⁻¹, and can hide a weak instability. A mode can be low because its atoms are heavy, so these shares needn't show which atom is held most loosely.", "At 600 K its phonons are strongly damped. Heat then also shifts their frequencies, which is left out, and can change the value by a third or more.", "A separate calculation of its harmonic spectrum, by frozen waves, found no imaginary mode at its own wavevectors."]}, "run_times": {"this_property": ["Drawing of randomly displaced supercells: 1 s on 4 vCPUs (AMD EPYC).", "r²SCAN+rVV10 single point, 112 runs: from 6 s (36 atoms, 4 k-points) to 37 s (60 atoms, 4 k-points) on 16 vCPUs, summing to 33 min.", "r²SCAN+rVV10 single point, 10 runs: from 20 s (36 atoms, 3 k-points) to 30 s (60 atoms, 1 k-point) on 4 vCPUs (Intel Xeon), summing to 3.8 min.", "r²SCAN DFPT permittivity and Born charges with their ground state (12 atoms, 24 k-points, further k-points of its own for the field's response): 32 s on 4 vCPUs (Intel Xeon 6975P-C).", "phono3py and FourPhonon, phonon Boltzmann transport with three-phonon scattering and randomly sampled four-phonon processes, after a fit of force constants to given forces (12 atoms, 637 three-phonon q-points): 2.6 min on 16 vCPUs (AMD EPYC).", "Together these used 9.8 vCPU-hours."]}}